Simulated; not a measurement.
{"formula": "Li2CaOsO6", "space_group": "P2_1/c", "property": "relaxed structure and formation energy", "method": {"name": "r²SCAN", "program": "dft", "known_error": "On oxides and halides in our tests, it missed measured formation enthalpies by 0.07 eV per atom and volumes by 1% on average. Its competing phases and elements may have used any of our builds. Put on one zero, their energies agreed within 0.13 meV per atom in nine of ten, but about one magnetic run in fifty ended in another state."}, "notes": ["A learned potential took the relaxation's first steps, and DFT finished it. No distortion of lower symmetry was looked for, except any that an order of spins or orbitals brings, so the crystal may be unstable against one.", "The values with spin–orbit coupling rest on a further run, with no atom moved. All the others leave it out.", "The hull is built from a list of measured and predicted phases of these elements, in the same method. Most of those were relaxed by a learned potential and then loosely by DFT, which in a few left the potential's cell as it was.", "In our tests the cohesive energies of 22 transition metals missed by 0.4 eV per atom on average, and a compound carries its elements' errors in proportion.", "A label such as O1 counts that element's sites, in the structure's order.", "The formation energy is relative to bcc Li, fcc Ca, hcp Os and O₂ molecules.", "Our list of phases has no other structure of this formula, so none was compared.", "The gap in r²SCAN is typically 20 to 30% too narrow, by our tests."], "values": {"formation_energy_eV_per_atom": -1.842, "energy_above_hull_meV_per_atom": 44, "cohesive_energy_eV_per_atom": 4.88, "band_gap_eV": 1.21, "gap_is_direct": false, "least_direct_gap_eV": 1.42, "density_g_per_cm3": 5.12, "volume_Å3_per_atom": 11.04, "magnetic_order": "none", "formation_energy_with_spin_orbit_eV_per_atom": -1.841, "band_gap_with_spin_orbit_eV": 1.11, "least_direct_gap_with_spin_orbit_eV": 1.33, "dimensions_of_bonding": 3, "is_polar": false, "nearest_neighbours_Å": {"Os–O": 1.83, "Li–O": 1.98, "Ca–O": 2.25}, "neighbours": {"Li": "5 O (4 at 1.98 to 2.13 and 1 at 2.43 Å) [1 more O at 2.84 Å]", "Ca": "6 O (2 at 2.25, 2 at 2.33 and 2 at 2.44 Å) [CaO₆ octahedron, angles 81 to 99°]", "Os": "6 O (4 at 1.83 and 2 at 1.88 Å) [OsO₆ octahedron]", "O1": "1 Os at 1.88 Å, 2 Li at 1.98 and 2.13 Å and 1 Ca at 2.33 Å", "O2": "1 Os at 1.83 Å, 2 Li at 2.00 and 2.43 Å and 1 Ca at 2.25 Å", "O3": "1 Os at 1.83 Å, 1 Li at 2.01 Å and 1 Ca at 2.44 Å"}, "shortest_distances_of_other_pairs_Å": {"Li–Os": 3.08, "Li–Ca": 3.13, "Li–Li": 3.58, "Ca–Os": 3.78}, "lowest_mixture_of_other_formulas": [{"formula": "LiCa2OsO6", "space_group": "P2_1/c", "share_of_atoms": 0.5, "formation_energy_eV_per_atom": -2.231, "structure_is_from": "Alexandria"}, {"formula": "Li5OsO6", "space_group": "C2/m", "share_of_atoms": 0.36, "formation_energy_eV_per_atom": -1.854, "structure_is_from": "the Materials Project"}, {"formula": "OsO4", "space_group": "C2/c", "share_of_atoms": 0.1, "formation_energy_eV_per_atom": -1.023, "structure_is_from": "the Materials Project"}, {"formula": "O2", "space_group": "C2/m", "share_of_atoms": 0.04, "formation_energy_eV_per_atom": -0.028, "structure_is_from": "the Materials Project"}], "energy_above_that_mixture_meV_per_atom": 44}, "structure": {"cell": {"a": 5.275, "b": 5.415, "c": 9.309, "beta": 123.87}, "sites": [["Li", "4e", 0.2018, 0.0242, 0.7304], ["Ca", "2a", 0, 0, 0], ["Os", "2d", 0.5, 0, 0.5], ["O", "4e", 0.1631, 0.0999, 0.2829], ["O", "4e", 0.2422, 0.6369, 0.0514], ["O", "4e", 0.4788, 0.2061, 0.0906]], "relaxed_in": "r²SCAN", "before_relaxation": {"source": "a calculated one from the Alexandria database", "space_group": "P2_1/c", "cell": {"a": 5.364, "b": 5.483, "c": 9.459, "beta": 124.1}, "sites": [["Li", "4e", 0.2016, 0.0255, 0.7309], ["Ca", "2a", 0, 0, 0], ["Os", "2d", 0.5, 0, 0.5], ["O", "4e", 0.1643, 0.0966, 0.2812], ["O", "4e", 0.2412, 0.6374, 0.0503], ["O", "4e", 0.4747, 0.2043, 0.0881]]}}, "notes_on_the_results": {"notes": ["Through its 5 O, Li shares edges with 1 Li, 1 Ca and 1 Os, and corners with 2 Li (Li–O–Li 122°), 3 Ca and 3 Os. Through its 6 O, Ca shares edges with 2 Li, and corners with 6 Li and 6 Os. Through its 6 O, Os shares edges with 2 Li, and corners with 6 Li and 6 Ca.", "No moments survive from a start with parallel spins.", "The band gap is indirect, from a point near k = (0.37, 0.31, 0.09) to Γ. The least direct gap lies at Γ. Here k is in the reciprocal axes of the conventional cell."]}, "run_times": {"relaxation_and_ground_state": ["The learned potential PET-MAD, first guess at the structure, which DFT may not use (20 atoms): 10 s on 4 vCPUs (Intel Xeon).", "r²SCAN single point, 2 runs (20 atoms): 8 s (36 k-points) and 21 s (48 k-points, spin-polarised) on 4 vCPUs (Intel Xeon).", "r²SCAN single point (20 atoms, 200 k-points): 13 s on 16 vCPUs (Intel Xeon).", "r²SCAN relaxation (20 atoms, 48 k-points, 6 steps): 9 s on 16 vCPUs (Intel Xeon).", "r²SCAN single point with band energies (20 atoms, 48 k-points, bands at 97 k-points): 14 s on 16 vCPUs (Intel Xeon).", "r²SCAN single point with band energies (20 atoms, 48 k-points, bands at 20 k-points): 12 s on 4 vCPUs (Intel Xeon).", "r²SCAN+SOC single point with band energies (20 atoms, 36 k-points, bands at 13 k-points): 12 s on 16 vCPUs (Intel Xeon).", "Together these used 16 vCPU-minutes."]}}